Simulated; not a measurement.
{"formula": "SiAs", "space_group": "C2/m", "property": "Raman spectrum", "method": {"name": "harmonic modes at Γ, from force constants by displacements in r²SCAN+rVV10, and Born charges and Raman tensors by perturbation theory in r²SCAN, with Placzek's formula for a powder's areas at 532 nm and 300 K, off resonance", "program": "The DFT code, with our own scripts for the modes, their symmetries and their areas", "known_error": "In our tests on 40 insulators, half of 110 measured Raman lines were met within 1.4%, and nine in ten within 7%; the line of largest area was the one that is measured strongest in 8 of 10 crystals (whose spectra we took from memory), and no efficiency was set against a measured one."}, "notes": ["Strongest means of largest area. Widths aren't calculated, and a narrow line may stand taller.", "Only a few kinds of bond are examined in naming a mode's motion, so it may also stretch others.", "The remaining notes are on the crystal's structure and ground state.", "The gap in r²SCAN+rVV10 is typically 20 to 30% too narrow, by our tests."], "caution": "Some of these results are doubtful; see the notes after them.", "structure": {"cell": {"a": 16.235, "b": 3.67, "c": 9.63, "beta": 107.04}, "sites": [["Si", "4i", 0.0665, 0, 0.0901], ["Si", "4i", 0.2629, 0, 0.7063], ["Si", "4i", 0.368, 0, 0.5853], ["As", "4i", 0.0383, 0, 0.322], ["As", "4i", 0.3342, 0, 0.3282], ["As", "4i", 0.3496, 0, 0.9524]], "relaxed_in": "r²SCAN+rVV10", "starting_structure": "a calculated one from the Open Quantum Materials Database"}, "values": {"lines_allowed_by_symmetry": 18, "strongest_line_cm-1": 166, "strongest_line_percent_of_area": 30, "strongest_line_efficiency_1e-9_per_cm_per_sr": 4200, "total_efficiency_1e-9_per_cm_per_sr": 14000, "lines": [{"frequency_cm-1": 68, "symmetry": "Ag", "area_percent_of_strongest": 17, "kinetic_energy_and_motion": "As 76%, Si 24%"}, {"frequency_cm-1": 76, "symmetry": "Bg", "area_percent_of_strongest": "<1", "kinetic_energy_and_motion": "As 76%, Si 24%"}, {"frequency_cm-1": 93, "symmetry": "Ag", "area_percent_of_strongest": 5, "kinetic_energy_and_motion": "As 82%, Si 18%"}, {"frequency_cm-1": 100, "symmetry": "Bg", "area_percent_of_strongest": 27, "kinetic_energy_and_motion": "As 77%, Si 23%"}, {"frequency_cm-1": 113, "symmetry": "Bg", "area_percent_of_strongest": 4, "kinetic_energy_and_motion": "As 79%, Si 21%"}, {"frequency_cm-1": 115, "symmetry": "Ag", "area_percent_of_strongest": 29, "kinetic_energy_and_motion": "As 80%, Si 20%"}, {"frequency_cm-1": 132, "symmetry": "Ag", "area_percent_of_strongest": 9, "kinetic_energy_and_motion": "As 76%, Si 24%"}, {"frequency_cm-1": 166, "symmetry": "Ag", "area_percent_of_strongest": 100, "kinetic_energy_and_motion": "As 95%"}, {"frequency_cm-1": 192, "symmetry": "Ag", "area_percent_of_strongest": 89, "kinetic_energy_and_motion": "As 98%"}, {"frequency_cm-1": 294, "symmetry": "Ag", "area_percent_of_strongest": 3, "kinetic_energy_and_motion": "Si 62%, As 38%"}, {"frequency_cm-1": 353, "symmetry": "Bg", "area_percent_of_strongest": 2, "kinetic_energy_and_motion": "Si 77%, As 23%; stretches Si–As"}, {"frequency_cm-1": 366, "symmetry": "Bg", "area_percent_of_strongest": "<1", "kinetic_energy_and_motion": "Si 78%, As 22%; stretches Si–As"}, {"frequency_cm-1": 373, "symmetry": "Bg", "area_percent_of_strongest": 21, "kinetic_energy_and_motion": "Si 77%, As 23%; stretches Si–As"}, {"frequency_cm-1": 390, "symmetry": "Ag", "area_percent_of_strongest": 13, "kinetic_energy_and_motion": "Si 84%, As 16%; stretches Si–As"}, {"frequency_cm-1": 414, "symmetry": "Ag", "area_percent_of_strongest": "<1", "kinetic_energy_and_motion": "Si 84%, As 16%; stretches Si–As"}, {"frequency_cm-1": 422, "symmetry": "Ag", "area_percent_of_strongest": 7, "kinetic_energy_and_motion": "Si 85%, As 15%; stretches Si–As"}, {"frequency_cm-1": 485, "symmetry": "Ag", "area_percent_of_strongest": 9, "kinetic_energy_and_motion": "Si 97%; stretches Si–Si"}, {"frequency_cm-1": 520, "symmetry": "Ag", "area_percent_of_strongest": 3, "kinetic_energy_and_motion": "Si 96%; stretches Si–Si"}], "optical_modes_by_where_symmetry_allows_them": {"Raman": "12Ag + 6Bg", "infrared": "5Au + 10Bu"}, "mean_electronic_permittivity": 9.47}, "ground_state": {"method": "r²SCAN+rVV10", "program": "dft", "energy_above_hull_meV_per_atom": 0, "magnetic_order": "none"}, "notes_on_the_results": {"notes": ["The line at 192 cm⁻¹ is 89% as strong as the strongest, so a small error could make them change places.", "In the vibration at 166 cm⁻¹, with the largest move of an atom taken as 0.1 Å, the first-order changes of length include −0.03 to +0.06 Å for Si–Si (2.33 to 2.34 Å long) and −0.02 to +0.06 Å for Si–As (2.37 to 2.41 Å long, and changing most at 2.37).", "For the three strongest lines, the sites with at least 15% of the kinetic energy are: As2 (50%), As1 (27%) and As3 (18%) in the Ag line at 166 cm⁻¹; As1 (50%) and As3 (45%) in the Ag line at 192 cm⁻¹; As3 (55%), As2 (21%) and Si2 (17%) in the Ag line at 115 cm⁻¹. An element's sites are numbered in the structure's order.", "With a least direct gap of only 1.31 eV in r²SCAN+rVV10, the Raman strengths are rough, and in our test a gap of 1.2 eV gave ZnO the wrong strongest line. They grow fast as a gap narrows, so any error in the gap shows in them, and a laser of 2.33 eV that is near the real gap, or above it, gives other strengths, by resonance.", "A separate calculation of its harmonic spectrum, by frozen waves, found no imaginary mode at its own wavevectors."]}, "run_times": {"this_property": ["r²SCAN+rVV10 finite-difference Γ-point phonons with their ground state (12 atoms, 96 k-points): 8 s on one H100 GPU.", "r²SCAN DFPT permittivity and Born charges with their ground state (12 atoms, 96 k-points, further k-points of its own for the field's response): 2.9 min on 4 vCPUs (Intel Xeon Platinum 8559C).", "r²SCAN DFPT Raman tensors and χ⁽²⁾ with their ground state (12 atoms, 36 k-points, 375-point k-mesh for the density and further k-points of its own for the field's response): 12 min on 16 vCPUs (AMD EPYC).", "Together these used 3.4 vCPU-hours and 8 s of an H100."]}}